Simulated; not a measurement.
{"formula": "Cs2InGaBr6", "space_group": "Fm-3m", "property": "electric field gradients and quadrupole couplings", "method": {"name": "r²SCAN+rVV10", "program": "dft", "known_error": "In our tests on 74 crystals, 83 quadrupole couplings of various elements lay typically 10% from the measured ones, and within 25% four times in five, though small ones can be far off."}, "notes": ["The gradients are for atoms at rest. Vzz is the tensor's principal value of largest size. A coupling is the size of eQVzz/h, for the isotope's tabulated quadrupole moment Q (Stone, IAEA, INDC(NDS)-0833, 2021).", "Spin–orbit coupling is left out, which can move the gradients at and beside In. In our tests it moved some heavy elements' by next to nothing, and Bi's in Bi₂Se₃ by over half."], "caution": "The crystal's structure or ground state is in some doubt; see the notes after the results.", "structure": {"cell": {"a": 11.157}, "sites": [["Cs", "8c", 0.25, 0.25, 0.25], ["In", "4a", 0, 0, 0], ["Ga", "4b", 0.5, 0.5, 0.5], ["Br", "24e", 0.2412, 0, 0]], "relaxed_in": "r²SCAN+rVV10", "starting_structure": "a calculated one from the Open Quantum Materials Database"}, "values": {"sites": {"Cs": {"Vzz_1e21_V_per_m2": 0.0}, "In": {"Vzz_1e21_V_per_m2": 0.0}, "Ga": {"Vzz_1e21_V_per_m2": 0.0}, "Br": {"Vzz_1e21_V_per_m2": 28.7, "asymmetry": 0.0, "Vzz_axis": "along ⟨100⟩ (along its bonds to Ga and In)", "isotope": "79Br", "quadrupole_coupling_size_MHz": 214, "highest_NQR_line_MHz": 107}}}, "ground_state": {"method": "r²SCAN+rVV10", "program": "dft", "energy_above_hull_meV_per_atom": 44, "magnetic_order": "none"}, "notes_on_the_results": {"notes": ["Among the atoms of Br, Vzz lies along 3 different directions.", "By Löwdin's projections, Br's p orbital along the axis of Vzz holds 1.59 electrons, and the two across it 1.88 each on average. These counts move charge from anions to cations, so they compare only between sites with like neighbours, and to about 0.03 electron. In our tests such counts followed large changes of a gradient, but not always those of about 10%.", "The remaining notes are on the crystal's structure and ground state.", "The crystal's relaxation began in space group P2_1/c with 20 atoms in the primitive cell, and ended within 0.03 Å of the higher symmetry of space group Fm-3m.", "At its size, the gap in r²SCAN+rVV10 is typically 20 to 40% too narrow, by our tests, and can be under half the real one."]}, "run_times": {"this_property": ["r²SCAN+rVV10 single point with electric field gradients (10 atoms, 5×5×5 k-mesh): 34 s on 4 vCPUs (Intel Xeon).", "r²SCAN+rVV10 single point (10 atoms, 5×5×5 k-mesh): 27 s on 4 vCPUs (Intel Xeon).", "Together these used 4.1 vCPU-minutes."]}}